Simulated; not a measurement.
{"formula": "CaAuSi", "space_group": "P6_3/mmc", "property": "Bader charges", "method": {"name": "r²SCAN, with Bader's analysis of the density", "program": "our DFT code", "known_error": "In our tests on over 100 crystals, our DFT code's and VASP's mean charges of an element differed by 0.01 e in the median, and by about 0.3 e at most, in perchlorates, where our DFT code's match a calculation with all the electrons."}, "notes": ["A Bader charge is not an oxidation state: in a salt it's usually smaller, and in an alloy it also counts how the atoms share the space.", "Our own script averages the atoms' charges, and gives any maximum of the density on a bond between two like atoms of a non-metal or metalloid to those atoms.", "Electrons between the atoms, as in an electride, count as an atom's unless the density has a maximum there.", "The values leave out spin–orbit coupling."], "caution": "The crystal's structure or ground state is in some doubt; see the notes after the results.", "values": {"mean_charges_e": {"Ca": 1.46, "Au": -1.46, "Si": 0.0}, "mean_basin_volumes_Å3": {"Ca": 13.9, "Au": 30.2, "Si": 21.6}}, "structure": {"cell": {"a": 4.235, "c": 8.466}, "sites": [["Ca", "2a", 0, 0, 0], ["Au", "2c", "1/3", "2/3", 0.25], ["Si", "2d", "1/3", "2/3", 0.75]], "relaxed_in": "r²SCAN", "starting_structure": "a calculated one from the Alexandria database"}, "ground_state": {"method": "r²SCAN", "program": "our DFT code", "energy_above_hull_meV_per_atom": 39, "magnetic_order": "ferromagnetic"}, "notes_on_the_results": {"notes": ["The remaining notes are on the crystal's structure and ground state.", "The crystal lies 39 meV per atom above another structure of this formula, one from OQMD in space group Imm2.", "DFT often gives a metal weak moments that the real one lacks, so this one's may not be real."]}, "run_times": {"this_property": ["Our DFT code, r²SCAN single point with Bader charges (6 atoms, 864 k-points, spin-polarised): 61 s on 4 vCPUs (Intel Xeon)."]}}